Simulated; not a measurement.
{"material": "amorphous Hf₀.₉Al₀.₁O₁.₉₅ on 4H-SiC", "family": "amorphous insulators on GaN and silicon carbide", "design": {"channel": "4H-SiC", "host": "Hf", "guest": "Al", "share": 0.1, "nitrogen": 0}, "what": "one periodic stack of amorphous Hf₀.₉Al₀.₁O₁.₉₅ and 4H-SiC(0001), with two interfaces", "formula": "Al4Hf31C120H24O80Si120", "method": "Quenched from the melt with the learned potential PET-MAD, and partly relaxed in r²SCAN with the channel's inner planes held. The barriers use this stack's line-up, HSE06 edges for the channel, and dielectric-dependent PBE0 edges for the vibrating glass. The channel is two mirrored halves, whose backs are capped with hydrogen and face each other across a gap.", "check_against_measurements": {"summary": "Barriers for holes were compared with 18 photoemission values from three groups, mostly of simple oxides on GaN. A change of insulator within one group's values was 0.63 eV off, against 1.03 eV for predicting no change, but among the metal oxides alone it was hardly better than predicting no change. Barriers for electrons failed the same check (1.6 eV off, no better than no change), and oxynitrides, the interface's own dipole and the other properties are unchecked.", "properties": {"barrier for holes": {"bar": "missed, with an error in a change of 0.63 eV, where 0.5 was allowed and predicting no change gives 1.03", "least_change_taken_as_resolved": "0.65 eV"}}, "failed": {"barrier for electrons": "an error in a change of 1.63 eV, against a bar of 0.50 and 1.60 for predicting no change"}}, "known_limit": "Against 12 measured cases on GaN and SiC, ten of this method's conduction edges were within about 0.8 eV, as often high as low. MgO's was about 3 eV too low, and that of an oxide of Al and Ti 1.5 eV too high. So a change in the barrier for electrons between insulators was no better than predicting none.", "caveats": ["By our own rule, a cell is partly crystallised if its cations' strongest Bragg peak is over half a perfect crystal's. Glassy ones have 0.15 to 0.4 of it, and some lie between.", "The hybrid's gaps of these glasses can miss those of real films by about 2 eV either way. Silica's is 9.9 eV against a measured 8.9 (Afanas'ev and Stesmans, 2000), and MgO's barriers on GaN are 2.3 eV for holes and 0.1 for electrons, against a measured 1.2 and 2.8 (Supardan and colleagues, 2019)."], "against_photoemission": "This very pair wasn't compared. In the check's HfO₂ on 4H-SiC, the insulator's conduction edge over the channel's valence edge is 0.23 eV above one group's measured value, and the barrier for holes is 0.57 eV above one group's measured value. This design may miss by another amount.", "quench_ps": 13.8, "partly_crystallised": false, "strongest_bragg_peak_of_the_cations": 0.233, "barriers_ev": {"electrons": 0.804, "holes": 2.128}, "r2scan_gap_at_one_k_point_ev": 2.963, "largest_force_left_ev_angstrom": 0.082, "structure_from_learned_potential": {"lattice_angstrom": [[9.228, 5.328, 0.0], [-9.228, 5.328, 0.0], [0.0, 0.0, 44.792]], "sites_fractional": [["Si", 0.0043, 0.5033, 0.6131], ["Si", 0.174, 0.8378, 0.6139], ["Si", 0.9977, 0.996, 0.6139], ["Si", 0.1641, 0.3301, 0.6113], ["Si", 0.3354, 0.6681, 0.6114], ["Si", 0.3321, 0.1674, 0.61], ["Si", 0.5012, 0.5014, 0.6141], ["Si", 0.668, 0.836, 0.6102], ["Si", 0.4997, 0.0019, 0.6108], ["Si", 0.6721, 0.3396, 0.6115], ["Si", 0.8398, 0.6687, 0.6115], ["Si", 0.8348, 0.1678, 0.6112], ["C", 0.1692, 0.6694, 0.5988], ["C", 0.3337, 0.0008, 0.5972], ["C", 0.163, 0.1638, 0.5976], ["C", 0.335, 0.4998, 0.5988], ["C", 0.5, 0.8346, 0.5971], ["C", 0.5027, 0.3371, 0.5987], ["C", 0.6687, 0.6662, 0.5985], ["C", 0.8359, 0.0014, 0.5977], ["C", 0.6676, 0.1698, 0.5976], ["C", 0.8383, 0.5023, 0.5976], ["C", 0.0058, 0.8353, 0.5986], ["C", 0.001, 0.3365, 0.5979], ["Si", 0.1667, 0.6673, 0.556], ["Si", 0.3327, 0.9994, 0.5554], ["Si", 0.165, 0.1654, 0.5557], ["Si", 0.334, 0.4999, 0.556], ["Si", 0.4997, 0.8336, 0.5553], ["Si", 0.5007, 0.3346, 0.5559], ["Si", 0.6667, 0.6659, 0.556], ["Si", 0.8343, 0.0004, 0.5557], ["Si", 0.6667, 0.1673, 0.5556], ["Si", 0.8345, 0.5003, 0.5556], ["Si", 0.0016, 0.8341, 0.5561], ["Si", 0.0, 0.3342, 0.5557], ["C", 0.1667, 0.5, 0.5417], ["C", 0.3333, 0.8333, 0.5417], ["C", 0.1667, 1.0, 0.5417], ["C", 0.3333, 0.3333, 0.5417], ["C", 0.5, 0.6667, 0.5417], ["C", 0.5, 0.1667, 0.5417], ["C", 0.6667, 0.5, 0.5417], ["C", 0.8333, 0.8333, 0.5417], ["C", 0.6667, 1.0, 0.5417], ["C", 0.8333, 0.3333, 0.5417], ["C", 0.0, 0.6667, 0.5417], ["C", 0.0, 0.1667, 0.5417], ["Si", 0.1667, 0.5, 0.4994], ["Si", 0.3333, 0.8333, 0.4994], ["Si", 0.1667, 1.0, 0.4994], ["Si", 0.3333, 0.3333, 0.4994], ["Si", 0.5, 0.6667, 0.4994], ["Si", 0.5, 0.1667, 0.4994], ["Si", 0.6667, 0.5, 0.4994], ["Si", 0.8333, 0.8333, 0.4994], ["Si", 0.6667, 1.0, 0.4994], ["Si", 0.8333, 0.3333, 0.4994], ["Si", 0.0, 0.6667, 0.4994], ["Si", 0.0, 0.1667, 0.4994], ["C", 0.1667, 0.6667, 0.4853], ["C", 0.3333, 0.0, 0.4853], ["C", 0.1667, 0.1667, 0.4853], ["C", 0.3333, 0.5, 0.4853], ["C", 0.5, 0.8333, 0.4853], ["C", 0.5, 0.3333, 0.4853], ["C", 0.6667, 0.6667, 0.4853], ["C", 0.8333, 0.0, 0.4853], ["C", 0.6667, 0.1667, 0.4853], ["C", 0.8333, 0.5, 0.4853], ["C", 0.0, 0.8333, 0.4853], ["C", 0.0, 0.3333, 0.4853], ["Si", 0.1667, 0.6667, 0.4432], ["Si", 0.3333, 0.0, 0.4432], ["Si", 0.1667, 0.1667, 0.4432], ["Si", 0.3333, 0.5, 0.4432], ["Si", 0.5, 0.8333, 0.4432], ["Si", 0.5, 0.3333, 0.4432], ["Si", 0.6667, 0.6667, 0.4432], ["Si", 0.8333, 0.0, 0.4432], ["Si", 0.6667, 0.1667, 0.4432], ["Si", 0.8333, 0.5, 0.4432], ["Si", 0.0, 0.8333, 0.4432], ["Si", 0.0, 0.3333, 0.4432], ["C", 1.0, 0.5, 0.4292], ["C", 0.1667, 0.8333, 0.4292], ["C", 0.0, 0.0, 0.4292], ["C", 0.1667, 0.3333, 0.4292], ["C", 0.3333, 0.6667, 0.4292], ["C", 0.3333, 0.1667, 0.4292], ["C", 0.5, 0.5, 0.4292], ["C", 0.6667, 0.8333, 0.4292], ["C", 0.5, 1.0, 0.4292], ["C", 0.6667, 0.3333, 0.4292], ["C", 0.8333, 0.6667, 0.4292], ["C", 0.8333, 0.1667, 0.4292], ["Si", 1.0, 0.5, 0.387], ["Si", 0.1667, 0.8333, 0.387], ["Si", 0.0, 0.0, 0.387], ["Si", 0.1667, 0.3333, 0.387], ["Si", 0.3333, 0.6667, 0.387], ["Si", 0.3333, 0.1667, 0.387], ["Si", 0.5, 0.5, 0.387], ["Si", 0.6667, 0.8333, 0.387], ["Si", 0.5, 1.0, 0.387], ["Si", 0.6667, 0.3333, 0.387], ["Si", 0.8333, 0.6667, 0.387], ["Si", 0.8333, 0.1667, 0.387], ["C", 0.1667, 0.6667, 0.3729], ["C", 0.3333, 0.0, 0.3729], ["C", 0.1667, 0.1667, 0.3729], ["C", 0.3333, 0.5, 0.3729], ["C", 0.5, 0.8333, 0.3729], ["C", 0.5, 0.3333, 0.3729], ["C", 0.6667, 0.6667, 0.3729], ["C", 0.8333, 0.0, 0.3729], ["C", 0.6667, 0.1667, 0.3729], ["C", 0.8333, 0.5, 0.3729], ["C", 0.0, 0.8333, 0.3729], ["C", 0.0, 0.3333, 0.3729], ["H", 0.1667, 0.6667, 0.349], ["H", 0.3333, 0.0, 0.349], ["H", 0.1667, 0.1667, 0.349], ["H", 0.3333, 0.5, 0.349], ["H", 0.5, 0.8333, 0.349], ["H", 0.5, 0.3333, 0.349], ["H", 0.6667, 0.6667, 0.349], ["H", 0.8333, 0.0, 0.349], ["H", 0.6667, 0.1667, 0.349], ["H", 0.8333, 0.5, 0.349], ["H", 0.0, 0.8333, 0.349], ["H", 0.0, 0.3333, 0.349], ["Si", 0.9982, 0.5013, 0.0022], ["Si", 0.1661, 0.8353, 0.0011], ["Si", 0.9953, 0.998, 0.9999], ["Si", 0.1651, 0.336, 0.9995], ["Si", 0.3283, 0.665, 0.9986], ["Si", 0.3319, 0.1665, 0.0], ["Si", 0.4959, 0.499, 0.0001], ["Si", 0.667, 0.8363, 0.9982], ["Si", 0.4999, 0.9984, 0.0008], ["Si", 0.6623, 0.3311, 0.0008], ["Si", 0.8333, 0.6639, 0.0002], ["Si", 0.8313, 0.1665, 0.0], ["C", 0.1654, 0.6686, 0.0143], ["C", 0.3327, 0.0009, 0.0143], ["C", 0.1645, 0.1666, 0.0126], ["C", 0.3311, 0.5011, 0.014], ["C", 0.4974, 0.8301, 0.0131], ["C", 0.4969, 0.3323, 0.0142], ["C", 0.6664, 0.6669, 0.0124], ["C", 0.8323, 0.0005, 0.0143], ["C", 0.6651, 0.1663, 0.0142], ["C", 0.83, 0.4979, 0.0147], ["C", 0.998, 0.8327, 0.014], ["C", 0.9985, 0.3338, 0.0142], ["Si", 0.167, 0.6673, 0.0564], ["Si", 0.3333, 0.0003, 0.0564], ["Si", 0.1662, 0.1668, 0.0557], ["Si", 0.333, 0.5005, 0.056], ["Si", 0.4996, 0.8323, 0.0557], ["Si", 0.4992, 0.3329, 0.0563], ["Si", 0.6667, 0.6671, 0.0555], ["Si", 0.8331, 1.0, 0.0561], ["Si", 0.6665, 0.1665, 0.0563], ["Si", 0.8325, 0.4996, 0.0567], ["Si", 0.9994, 0.8332, 0.0563], ["Si", 0.9998, 0.3332, 0.0563], ["C", 0.1667, 0.5, 0.0701], ["C", 0.3333, 0.8333, 0.0701], ["C", 0.1667, 1.0, 0.0701], ["C", 0.3333, 0.3333, 0.0701], ["C", 0.5, 0.6667, 0.0701], ["C", 0.5, 0.1667, 0.0701], ["C", 0.6667, 0.5, 0.0701], ["C", 0.8333, 0.8333, 0.0701], ["C", 0.6667, 1.0, 0.0701], ["C", 0.8333, 0.3333, 0.0701], ["C", 0.0, 0.6667, 0.0701], ["C", 0.0, 0.1667, 0.0701], ["Si", 0.1667, 0.5, 0.1124], ["Si", 0.3333, 0.8333, 0.1124], ["Si", 0.1667, 1.0, 0.1124], ["Si", 0.3333, 0.3333, 0.1124], ["Si", 0.5, 0.6667, 0.1124], ["Si", 0.5, 0.1667, 0.1124], ["Si", 0.6667, 0.5, 0.1124], ["Si", 0.8333, 0.8333, 0.1124], ["Si", 0.6667, 1.0, 0.1124], ["Si", 0.8333, 0.3333, 0.1124], ["Si", 0.0, 0.6667, 0.1124], ["Si", 0.0, 0.1667, 0.1124], ["C", 0.1667, 0.6667, 0.1265], ["C", 0.3333, 0.0, 0.1265], ["C", 0.1667, 0.1667, 0.1265], ["C", 0.3333, 0.5, 0.1265], ["C", 0.5, 0.8333, 0.1265], ["C", 0.5, 0.3333, 0.1265], ["C", 0.6667, 0.6667, 0.1265], ["C", 0.8333, 0.0, 0.1265], ["C", 0.6667, 0.1667, 0.1265], ["C", 0.8333, 0.5, 0.1265], ["C", 0.0, 0.8333, 0.1265], ["C", 0.0, 0.3333, 0.1265], ["Si", 0.1667, 0.6667, 0.1686], ["Si", 0.3333, 0.0, 0.1686], ["Si", 0.1667, 0.1667, 0.1686], ["Si", 0.3333, 0.5, 0.1686], ["Si", 0.5, 0.8333, 0.1686], ["Si", 0.5, 0.3333, 0.1686], ["Si", 0.6667, 0.6667, 0.1686], ["Si", 0.8333, 0.0, 0.1686], ["Si", 0.6667, 0.1667, 0.1686], ["Si", 0.8333, 0.5, 0.1686], ["Si", 0.0, 0.8333, 0.1686], ["Si", 0.0, 0.3333, 0.1686], ["C", 1.0, 0.5, 0.1826], ["C", 0.1667, 0.8333, 0.1826], ["C", 0.0, 0.0, 0.1826], ["C", 0.1667, 0.3333, 0.1826], ["C", 0.3333, 0.6667, 0.1826], ["C", 0.3333, 0.1667, 0.1826], ["C", 0.5, 0.5, 0.1826], ["C", 0.6667, 0.8333, 0.1826], ["C", 0.5, 1.0, 0.1826], ["C", 0.6667, 0.3333, 0.1826], ["C", 0.8333, 0.6667, 0.1826], ["C", 0.8333, 0.1667, 0.1826], ["Si", 1.0, 0.5, 0.2248], ["Si", 0.1667, 0.8333, 0.2248], ["Si", 0.0, 0.0, 0.2248], ["Si", 0.1667, 0.3333, 0.2248], ["Si", 0.3333, 0.6667, 0.2248], ["Si", 0.3333, 0.1667, 0.2248], ["Si", 0.5, 0.5, 0.2248], ["Si", 0.6667, 0.8333, 0.2248], ["Si", 0.5, 1.0, 0.2248], ["Si", 0.6667, 0.3333, 0.2248], ["Si", 0.8333, 0.6667, 0.2248], ["Si", 0.8333, 0.1667, 0.2248], ["C", 0.1667, 0.6667, 0.2389], ["C", 0.3333, 0.0, 0.2389], ["C", 0.1667, 0.1667, 0.2389], ["C", 0.3333, 0.5, 0.2389], ["C", 0.5, 0.8333, 0.2389], ["C", 0.5, 0.3333, 0.2389], ["C", 0.6667, 0.6667, 0.2389], ["C", 0.8333, 0.0, 0.2389], ["C", 0.6667, 0.1667, 0.2389], ["C", 0.8333, 0.5, 0.2389], ["C", 0.0, 0.8333, 0.2389], ["C", 0.0, 0.3333, 0.2389], ["H", 0.1667, 0.6667, 0.2628], ["H", 0.3333, 0.0, 0.2628], ["H", 0.1667, 0.1667, 0.2628], ["H", 0.3333, 0.5, 0.2628], ["H", 0.5, 0.8333, 0.2628], ["H", 0.5, 0.3333, 0.2628], ["H", 0.6667, 0.6667, 0.2628], ["H", 0.8333, 0.0, 0.2628], ["H", 0.6667, 0.1667, 0.2628], ["H", 0.8333, 0.5, 0.2628], ["H", 0.0, 0.8333, 0.2628], ["H", 0.0, 0.3333, 0.2628], ["Hf", 0.2841, 0.0418, 0.6813], ["O", 0.9763, 0.1823, 0.7152], ["O", 0.6843, 0.5387, 0.8468], ["O", 0.4052, 0.7561, 0.7024], ["Hf", 0.3545, 0.9988, 0.9368], ["O", 0.5893, 0.1522, 0.7432], ["O", 0.7262, 0.5521, 0.6936], ["Hf", 0.3575, 0.0839, 0.8042], ["Hf", 0.0695, 0.5113, 0.7707], ["O", 0.6254, 0.8512, 0.8172], ["O", 0.337, 0.1641, 0.9623], ["O", 0.4327, 0.9586, 0.7845], ["O", 0.0628, 0.3561, 0.864], ["O", 0.0055, 0.6685, 0.6945], ["O", 0.4994, 0.1872, 0.6905], ["O", 0.6679, 0.626, 0.778], ["Hf", 0.6661, 0.1606, 0.6713], ["O", 0.1821, 0.2126, 0.8352], ["O", 0.6407, 0.4909, 0.9151], ["O", 0.6803, 0.8564, 0.9625], ["O", 0.1696, 0.9156, 0.7767], ["O", 0.3037, 0.9182, 0.7162], ["O", 0.3241, 0.1657, 0.6457], ["O", 0.1976, 0.847, 0.6516], ["O", 0.1705, 0.6498, 0.7351], ["O", 0.1629, 0.3506, 0.9632], ["Hf", 0.2585, 0.3652, 0.7997], ["O", 0.9965, 0.5069, 0.9649], ["Hf", 0.6524, 0.6782, 0.8181], ["O", 0.475, 0.1621, 0.8474], ["O", 0.7654, 0.0744, 0.7682], ["O", 0.4557, 0.7535, 0.7582], ["O", 0.9836, 0.9807, 0.9628], ["Hf", 0.9004, 0.8104, 0.6832], ["Hf", 0.5231, 0.6974, 0.6759], ["O", 0.9037, 0.0674, 0.8197], ["Hf", 0.5765, 0.1105, 0.8811], ["O", 0.8304, 0.8339, 0.9147], ["Hf", 0.1447, 0.4908, 0.9371], ["O", 0.1695, 0.9154, 0.9073], ["O", 0.3369, 0.6697, 0.6484], ["Al", 0.0366, 0.0155, 0.8315], ["O", 0.2046, 0.4935, 0.6987], ["Al", 0.8521, 0.5042, 0.6745], ["O", 0.3084, 0.347, 0.9038], ["O", 0.9681, 0.0108, 0.8682], ["O", 0.8972, 0.8138, 0.8204], ["Al", 0.3366, 0.6035, 0.7319], ["O", 0.8551, 0.6556, 0.9629], ["O", 0.4179, 0.9253, 0.9014], ["Hf", 0.4819, 0.9385, 0.7372], ["Al", 0.6534, 0.3186, 0.7595], ["Hf", 0.8393, 0.198, 0.8036], ["O", 0.0079, 0.1666, 0.9165], ["Hf", 0.0502, 0.7594, 0.8095], ["O", 0.189, 0.6564, 0.8017], ["Hf", 0.444, 0.3424, 0.9321], ["O", 0.662, 0.339, 0.964], ["O", 0.0112, 0.5196, 0.6505], ["O", 0.8287, 0.1625, 0.9639], ["O", 0.2442, 0.4699, 0.7602], ["O", 0.8148, 0.3381, 0.6974], ["Hf", 0.6812, 0.6339, 0.7346], ["O", 0.4725, 0.5519, 0.7132], ["Hf", 0.9968, 0.832, 0.9354], ["Hf", 0.7451, 0.6556, 0.8882], ["O", 0.4835, 0.1846, 0.9134], ["Hf", 0.8174, 0.4694, 0.9358], ["O", 0.941, 0.4018, 0.9159], ["O", 0.1689, 0.8505, 0.9637], ["O", 0.1491, 0.3159, 0.6471], ["O", 0.0938, 0.9519, 0.7027], ["O", 0.8693, 0.401, 0.827], ["Hf", 0.5153, 0.3801, 0.6922], ["O", 0.481, 0.4832, 0.9641], ["O", 0.9726, 0.6416, 0.772], ["O", 0.6581, 0.8309, 0.6461], ["O", 0.5906, 0.409, 0.7371], ["O", 0.6913, 0.3564, 0.6488], ["O", 0.2962, 0.2444, 0.6994], ["O", 0.7127, 0.0317, 0.8959], ["O", 0.4931, 0.9963, 0.9645], ["Hf", 0.19, 0.6671, 0.6819], ["O", 0.4981, 0.0096, 0.6472], ["Hf", 0.8099, 0.1895, 0.7311], ["O", 0.9196, 0.6456, 0.906], ["Hf", 0.8206, 0.0198, 0.934], ["O", 0.8453, 0.3544, 0.7629], ["O", 0.3727, 0.846, 0.8436], ["Hf", 0.9695, 0.4667, 0.8713], ["O", 0.7109, 0.7893, 0.6998], ["O", 0.4986, 0.507, 0.6523], ["O", 0.9826, 0.971, 0.6502], ["O", 0.0459, 0.6705, 0.8517], ["O", 0.2971, 0.6496, 0.9623], ["Hf", 0.6671, 0.349, 0.8365], ["Hf", 0.414, 0.7759, 0.8045], ["O", 0.6528, 0.027, 0.7051], ["Hf", 0.0904, 0.8017, 0.7379], ["O", 0.051, 0.3349, 0.7961], ["Hf", 0.1243, 0.2268, 0.8802], ["O", 0.8552, 0.6645, 0.6478], ["O", 0.3199, 0.2298, 0.7853], ["O", 0.8259, 0.1677, 0.6472], ["O", 0.4205, 0.5633, 0.8144], ["O", 0.6982, 0.1168, 0.8415], ["O", 0.5882, 0.2766, 0.796], ["O", 0.6619, 0.7553, 0.8651], ["Hf", 0.7612, 0.969, 0.8552], ["O", 0.1786, 0.9607, 0.8322], ["Hf", 0.1425, 0.2898, 0.6899], ["Hf", 0.2314, 0.8016, 0.8758], ["O", 0.7359, 0.335, 0.8799], ["O", 0.8909, 0.7718, 0.7322], ["O", 0.1794, 0.6166, 0.8969]]}, "structure_after_r2scan": {"lattice_angstrom": [[9.228, 5.328, 0.0], [-9.228, 5.328, 0.0], [0.0, 0.0, 44.792]], "sites_fractional": [["Si", 0.003, 0.501, 0.6131], ["Si", 0.1724, 0.8357, 0.6134], ["Si", 0.998, 0.9946, 0.6139], ["Si", 0.1638, 0.3286, 0.6112], ["Si", 0.3346, 0.6665, 0.6113], ["Si", 0.3329, 0.1666, 0.6102], ["Si", 0.5009, 0.4996, 0.6132], ["Si", 0.6675, 0.8342, 0.6103], ["Si", 0.4987, 0.9995, 0.6107], ["Si", 0.6701, 0.3369, 0.6116], ["Si", 0.8389, 0.667, 0.6115], ["Si", 0.8343, 0.166, 0.6113], ["C", 0.1683, 0.6674, 0.5988], ["C", 0.3332, 0.9997, 0.5972], ["C", 0.1638, 0.1627, 0.5978], ["C", 0.3342, 0.4985, 0.5986], ["C", 0.4997, 0.8329, 0.5971], ["C", 0.5022, 0.3353, 0.5984], ["C", 0.6686, 0.6652, 0.5984], ["C", 0.8356, 0.9999, 0.5979], ["C", 0.667, 0.168, 0.5977], ["C", 0.8367, 0.5001, 0.5979], ["C", 0.0045, 0.8335, 0.5985], ["C", 0.0004, 0.3346, 0.5979], ["Si", 0.1666, 0.6669, 0.556], ["Si", 0.3326, 0.9993, 0.5554], ["Si", 0.1651, 0.165, 0.5558], ["Si", 0.3338, 0.4997, 0.556], ["Si", 0.4997, 0.8333, 0.5553], ["Si", 0.5007, 0.3343, 0.5558], ["Si", 0.6668, 0.6658, 0.5559], ["Si", 0.8344, 0.0002, 0.5558], ["Si", 0.6666, 0.1671, 0.5556], ["Si", 0.8342, 0.4998, 0.5557], ["Si", 0.0014, 0.8339, 0.5561], ["Si", 0.9998, 0.3338, 0.5558], ["C", 0.1667, 0.5, 0.5417], ["C", 0.3333, 0.8333, 0.5417], ["C", 0.1667, 1.0, 0.5417], ["C", 0.3333, 0.3333, 0.5417], ["C", 0.5, 0.6667, 0.5417], ["C", 0.5, 0.1667, 0.5417], ["C", 0.6667, 0.5, 0.5417], ["C", 0.8333, 0.8333, 0.5417], ["C", 0.6667, 1.0, 0.5417], ["C", 0.8333, 0.3333, 0.5417], ["C", 0.0, 0.6667, 0.5417], ["C", 0.0, 0.1667, 0.5417], ["Si", 0.1667, 0.5, 0.4994], ["Si", 0.3333, 0.8333, 0.4994], ["Si", 0.1667, 1.0, 0.4994], ["Si", 0.3333, 0.3333, 0.4994], ["Si", 0.5, 0.6667, 0.4994], ["Si", 0.5, 0.1667, 0.4994], ["Si", 0.6667, 0.5, 0.4994], ["Si", 0.8333, 0.8333, 0.4994], ["Si", 0.6667, 1.0, 0.4994], ["Si", 0.8333, 0.3333, 0.4994], ["Si", 0.0, 0.6667, 0.4994], ["Si", 0.0, 0.1667, 0.4994], ["C", 0.1667, 0.6667, 0.4853], ["C", 0.3333, 0.0, 0.4853], ["C", 0.1667, 0.1667, 0.4853], ["C", 0.3333, 0.5, 0.4853], ["C", 0.5, 0.8333, 0.4853], ["C", 0.5, 0.3333, 0.4853], ["C", 0.6667, 0.6667, 0.4853], ["C", 0.8333, 0.0, 0.4853], ["C", 0.6667, 0.1667, 0.4853], ["C", 0.8333, 0.5, 0.4853], ["C", 0.0, 0.8333, 0.4853], ["C", 0.0, 0.3333, 0.4853], ["Si", 0.1667, 0.6667, 0.4432], ["Si", 0.3333, 0.0, 0.4432], ["Si", 0.1667, 0.1667, 0.4432], ["Si", 0.3333, 0.5, 0.4432], ["Si", 0.5, 0.8333, 0.4432], ["Si", 0.5, 0.3333, 0.4432], ["Si", 0.6667, 0.6667, 0.4432], ["Si", 0.8333, 0.0, 0.4432], ["Si", 0.6667, 0.1667, 0.4432], ["Si", 0.8333, 0.5, 0.4432], ["Si", 0.0, 0.8333, 0.4432], ["Si", 0.0, 0.3333, 0.4432], ["C", 1.0, 0.5, 0.4292], ["C", 0.1667, 0.8333, 0.4292], ["C", 0.0, 0.0, 0.4292], ["C", 0.1667, 0.3333, 0.4292], ["C", 0.3333, 0.6667, 0.4292], ["C", 0.3333, 0.1667, 0.4292], ["C", 0.5, 0.5, 0.4292], ["C", 0.6667, 0.8333, 0.4292], ["C", 0.5, 1.0, 0.4292], ["C", 0.6667, 0.3333, 0.4292], ["C", 0.8333, 0.6667, 0.4292], ["C", 0.8333, 0.1667, 0.4292], ["Si", 1.0, 0.5, 0.387], ["Si", 0.1667, 0.8333, 0.387], ["Si", 0.0, 0.0, 0.387], ["Si", 0.1667, 0.3333, 0.387], ["Si", 0.3333, 0.6667, 0.387], ["Si", 0.3333, 0.1667, 0.387], ["Si", 0.5, 0.5, 0.387], ["Si", 0.6667, 0.8333, 0.387], ["Si", 0.5, 1.0, 0.387], ["Si", 0.6667, 0.3333, 0.387], ["Si", 0.8333, 0.6667, 0.387], ["Si", 0.8333, 0.1667, 0.387], ["C", 0.1667, 0.6667, 0.3729], ["C", 0.3333, 0.0, 0.3729], ["C", 0.1667, 0.1667, 0.3729], ["C", 0.3333, 0.5, 0.3729], ["C", 0.5, 0.8333, 0.3729], ["C", 0.5, 0.3333, 0.3729], ["C", 0.6667, 0.6667, 0.3729], ["C", 0.8333, 0.0, 0.3729], ["C", 0.6667, 0.1667, 0.3729], ["C", 0.8333, 0.5, 0.3729], ["C", 0.0, 0.8333, 0.3729], ["C", 0.0, 0.3333, 0.3729], ["H", 0.1667, 0.6667, 0.349], ["H", 0.3333, 0.0, 0.349], ["H", 0.1667, 0.1667, 0.349], ["H", 0.3333, 0.5, 0.349], ["H", 0.5, 0.8333, 0.349], ["H", 0.5, 0.3333, 0.349], ["H", 0.6667, 0.6667, 0.349], ["H", 0.8333, 0.0, 0.349], ["H", 0.6667, 0.1667, 0.349], ["H", 0.8333, 0.5, 0.349], ["H", 0.0, 0.8333, 0.349], ["H", 0.0, 0.3333, 0.349], ["Si", 0.9985, 0.5002, 0.0023], ["Si", 0.1665, 0.8349, 0.0011], ["Si", 0.9953, 0.9969, 0.9998], ["Si", 0.1651, 0.3347, 0.9994], ["Si", 0.3282, 0.6639, 0.9987], ["Si", 0.3325, 0.1655, 0.9999], ["Si", 0.496, 0.498, 0.9998], ["Si", 0.6667, 0.8349, 0.9983], ["Si", 0.4995, 0.9971, 0.0007], ["Si", 0.6624, 0.3306, 0.0008], ["Si", 0.8337, 0.6631, 0.0002], ["Si", 0.8313, 0.1652, 0.9998], ["C", 0.1654, 0.6679, 0.0143], ["C", 0.3331, 0.0002, 0.0143], ["C", 0.1646, 0.1655, 0.0124], ["C", 0.3315, 0.5001, 0.0139], ["C", 0.4974, 0.8292, 0.0132], ["C", 0.4971, 0.3318, 0.0142], ["C", 0.6664, 0.6657, 0.0123], ["C", 0.8323, 0.9996, 0.0142], ["C", 0.6651, 0.1655, 0.0139], ["C", 0.8304, 0.4971, 0.0147], ["C", 0.9982, 0.832, 0.014], ["C", 0.9984, 0.3327, 0.0141], ["Si", 0.1669, 0.6672, 0.0564], ["Si", 0.3334, 0.0002, 0.0564], ["Si", 0.1662, 0.1666, 0.0556], ["Si", 0.333, 0.5003, 0.0559], ["Si", 0.4994, 0.8319, 0.0556], ["Si", 0.4992, 0.3327, 0.0562], ["Si", 0.6667, 0.6668, 0.0554], ["Si", 0.8331, 0.9999, 0.056], ["Si", 0.6665, 0.1664, 0.0561], ["Si", 0.8325, 0.4994, 0.0566], ["Si", 0.9993, 0.833, 0.0563], ["Si", 0.9997, 0.3328, 0.0562], ["C", 0.1667, 0.5, 0.0701], ["C", 0.3333, 0.8333, 0.0701], ["C", 0.1667, 1.0, 0.0701], ["C", 0.3333, 0.3333, 0.0701], ["C", 0.5, 0.6667, 0.0701], ["C", 0.5, 0.1667, 0.0701], ["C", 0.6667, 0.5, 0.0701], ["C", 0.8333, 0.8333, 0.0701], ["C", 0.6667, 1.0, 0.0701], ["C", 0.8333, 0.3333, 0.0701], ["C", 0.0, 0.6667, 0.0701], ["C", 0.0, 0.1667, 0.0701], ["Si", 0.1667, 0.5, 0.1124], ["Si", 0.3333, 0.8333, 0.1124], ["Si", 0.1667, 1.0, 0.1124], ["Si", 0.3333, 0.3333, 0.1124], ["Si", 0.5, 0.6667, 0.1124], ["Si", 0.5, 0.1667, 0.1124], ["Si", 0.6667, 0.5, 0.1124], ["Si", 0.8333, 0.8333, 0.1124], ["Si", 0.6667, 1.0, 0.1124], ["Si", 0.8333, 0.3333, 0.1124], ["Si", 0.0, 0.6667, 0.1124], ["Si", 0.0, 0.1667, 0.1124], ["C", 0.1667, 0.6667, 0.1265], ["C", 0.3333, 0.0, 0.1265], ["C", 0.1667, 0.1667, 0.1265], ["C", 0.3333, 0.5, 0.1265], ["C", 0.5, 0.8333, 0.1265], ["C", 0.5, 0.3333, 0.1265], ["C", 0.6667, 0.6667, 0.1265], ["C", 0.8333, 0.0, 0.1265], ["C", 0.6667, 0.1667, 0.1265], ["C", 0.8333, 0.5, 0.1265], ["C", 0.0, 0.8333, 0.1265], ["C", 0.0, 0.3333, 0.1265], ["Si", 0.1667, 0.6667, 0.1686], ["Si", 0.3333, 0.0, 0.1686], ["Si", 0.1667, 0.1667, 0.1686], ["Si", 0.3333, 0.5, 0.1686], ["Si", 0.5, 0.8333, 0.1686], ["Si", 0.5, 0.3333, 0.1686], ["Si", 0.6667, 0.6667, 0.1686], ["Si", 0.8333, 0.0, 0.1686], ["Si", 0.6667, 0.1667, 0.1686], ["Si", 0.8333, 0.5, 0.1686], ["Si", 0.0, 0.8333, 0.1686], ["Si", 0.0, 0.3333, 0.1686], ["C", 1.0, 0.5, 0.1826], ["C", 0.1667, 0.8333, 0.1826], ["C", 0.0, 0.0, 0.1826], ["C", 0.1667, 0.3333, 0.1826], ["C", 0.3333, 0.6667, 0.1826], ["C", 0.3333, 0.1667, 0.1826], ["C", 0.5, 0.5, 0.1826], ["C", 0.6667, 0.8333, 0.1826], ["C", 0.5, 1.0, 0.1826], ["C", 0.6667, 0.3333, 0.1826], ["C", 0.8333, 0.6667, 0.1826], ["C", 0.8333, 0.1667, 0.1826], ["Si", 1.0, 0.5, 0.2248], ["Si", 0.1667, 0.8333, 0.2248], ["Si", 0.0, 0.0, 0.2248], ["Si", 0.1667, 0.3333, 0.2248], ["Si", 0.3333, 0.6667, 0.2248], ["Si", 0.3333, 0.1667, 0.2248], ["Si", 0.5, 0.5, 0.2248], ["Si", 0.6667, 0.8333, 0.2248], ["Si", 0.5, 1.0, 0.2248], ["Si", 0.6667, 0.3333, 0.2248], ["Si", 0.8333, 0.6667, 0.2248], ["Si", 0.8333, 0.1667, 0.2248], ["C", 0.1667, 0.6667, 0.2389], ["C", 0.3333, 0.0, 0.2389], ["C", 0.1667, 0.1667, 0.2389], ["C", 0.3333, 0.5, 0.2389], ["C", 0.5, 0.8333, 0.2389], ["C", 0.5, 0.3333, 0.2389], ["C", 0.6667, 0.6667, 0.2389], ["C", 0.8333, 0.0, 0.2389], ["C", 0.6667, 0.1667, 0.2389], ["C", 0.8333, 0.5, 0.2389], ["C", 0.0, 0.8333, 0.2389], ["C", 0.0, 0.3333, 0.2389], ["H", 0.1667, 0.6667, 0.2628], ["H", 0.3333, 0.0, 0.2628], ["H", 0.1667, 0.1667, 0.2628], ["H", 0.3333, 0.5, 0.2628], ["H", 0.5, 0.8333, 0.2628], ["H", 0.5, 0.3333, 0.2628], ["H", 0.6667, 0.6667, 0.2628], ["H", 0.8333, 0.0, 0.2628], ["H", 0.6667, 0.1667, 0.2628], ["H", 0.8333, 0.5, 0.2628], ["H", 0.0, 0.8333, 0.2628], ["H", 0.0, 0.3333, 0.2628], ["Hf", 0.2801, 0.0348, 0.6808], ["O", 0.9767, 0.1766, 0.715], ["O", 0.6856, 0.5299, 0.8464], ["O", 0.4079, 0.7467, 0.7028], ["Hf", 0.3556, 0.9964, 0.9365], ["O", 0.5851, 0.1377, 0.7433], ["O", 0.7255, 0.5424, 0.6934], ["Hf", 0.3591, 0.0738, 0.8037], ["Hf", 0.0688, 0.5007, 0.7705], ["O", 0.6244, 0.84, 0.817], ["O", 0.34, 0.1625, 0.9622], ["O", 0.4304, 0.945, 0.7841], ["O", 0.0655, 0.3482, 0.8647], ["O", 0.006, 0.6601, 0.6948], ["O", 0.4941, 0.1743, 0.6914], ["O", 0.6695, 0.6131, 0.778], ["Hf", 0.6622, 0.1521, 0.6713], ["O", 0.1814, 0.2039, 0.8348], ["O", 0.6454, 0.4893, 0.9146], ["O", 0.6794, 0.8532, 0.9626], ["O", 0.1708, 0.9057, 0.7762], ["O", 0.2973, 0.8979, 0.7133], ["O", 0.3323, 0.1684, 0.6461], ["O", 0.1941, 0.8437, 0.6512], ["O", 0.1718, 0.6415, 0.7357], ["O", 0.1617, 0.3474, 0.9631], ["Hf", 0.258, 0.354, 0.7987], ["O", 0.9972, 0.5048, 0.9649], ["Hf", 0.6497, 0.6661, 0.8177], ["O", 0.4772, 0.153, 0.8471], ["O", 0.7677, 0.0631, 0.7678], ["O", 0.455, 0.7412, 0.758], ["O", 0.9826, 0.9782, 0.9628], ["Hf", 0.8994, 0.8047, 0.6831], ["Hf", 0.5233, 0.6894, 0.6753], ["O", 0.9041, 0.0571, 0.8193], ["Hf", 0.5787, 0.1054, 0.881], ["O", 0.8297, 0.8283, 0.9148], ["Hf", 0.1455, 0.4888, 0.9375], ["O", 0.1703, 0.9115, 0.9072], ["O", 0.3374, 0.6682, 0.6484], ["Al", 0.0377, 0.0067, 0.8312], ["O", 0.2051, 0.4889, 0.6982], ["Al", 0.8534, 0.4966, 0.6752], ["O", 0.3124, 0.3363, 0.9035], ["O", 0.9697, 0.0011, 0.8679], ["O", 0.8984, 0.8041, 0.8204], ["Al", 0.3365, 0.5916, 0.7313], ["O", 0.8573, 0.6544, 0.9631], ["O", 0.4177, 0.9216, 0.9012], ["Hf", 0.4769, 0.9241, 0.7365], ["Al", 0.6503, 0.3061, 0.7587], ["Hf", 0.8393, 0.1871, 0.8031], ["O", 0.0085, 0.1581, 0.916], ["Hf", 0.0514, 0.7504, 0.8093], ["O", 0.1881, 0.6442, 0.8016], ["Hf", 0.4505, 0.3405, 0.9323], ["O", 0.6618, 0.3397, 0.9639], ["O", 0.0079, 0.5146, 0.6505], ["O", 0.8292, 0.1596, 0.9635], ["O", 0.2435, 0.4575, 0.7594], ["O", 0.8114, 0.3289, 0.6975], ["Hf", 0.6772, 0.6202, 0.7341], ["O", 0.4713, 0.5414, 0.7125], ["Hf", 0.9977, 0.83, 0.9355], ["Hf", 0.7516, 0.6521, 0.8874], ["O", 0.4909, 0.1827, 0.9137], ["Hf", 0.82, 0.4678, 0.936], ["O", 0.9418, 0.398, 0.9159], ["O", 0.1696, 0.8508, 0.9639], ["O", 0.15, 0.3142, 0.6469], ["O", 0.0926, 0.9447, 0.7034], ["O", 0.8712, 0.3929, 0.8266], ["Hf", 0.5146, 0.3692, 0.69], ["O", 0.4815, 0.4813, 0.9638], ["O", 0.9721, 0.631, 0.7721], ["O", 0.6586, 0.8278, 0.6463], ["O", 0.5893, 0.397, 0.7362], ["O", 0.6835, 0.3492, 0.6493], ["O", 0.2951, 0.2399, 0.6987], ["O", 0.7129, 0.024, 0.8956], ["O", 0.4922, 0.9931, 0.9645], ["Hf", 0.1959, 0.669, 0.6822], ["O", 0.4951, 0.0039, 0.6471], ["Hf", 0.807, 0.1766, 0.7308], ["O", 0.9244, 0.6434, 0.9065], ["Hf", 0.8197, 0.0142, 0.9341], ["O", 0.843, 0.3425, 0.7625], ["O", 0.3694, 0.834, 0.8433], ["Hf", 0.9716, 0.4584, 0.8711], ["O", 0.709, 0.7788, 0.6997], ["O", 0.4996, 0.5032, 0.6514], ["O", 0.9873, 0.9709, 0.6506], ["O", 0.0464, 0.6627, 0.8517], ["O", 0.2974, 0.6477, 0.9624], ["Hf", 0.6693, 0.3411, 0.8358], ["Hf", 0.4129, 0.7645, 0.8045], ["O", 0.6496, 0.0165, 0.7047], ["Hf", 0.0867, 0.7904, 0.7375], ["O", 0.0514, 0.325, 0.7958], ["Hf", 0.1275, 0.2176, 0.8802], ["O", 0.8548, 0.6627, 0.6478], ["O", 0.3202, 0.2188, 0.785], ["O", 0.8241, 0.1648, 0.6473], ["O", 0.4196, 0.5516, 0.8139], ["O", 0.6998, 0.1082, 0.841], ["O", 0.5881, 0.2643, 0.7956], ["O", 0.6636, 0.7475, 0.8649], ["Hf", 0.7629, 0.9605, 0.855], ["O", 0.1801, 0.9529, 0.8318], ["Hf", 0.1417, 0.2854, 0.6894], ["Hf", 0.2311, 0.795, 0.8761], ["O", 0.7389, 0.3278, 0.879], ["O", 0.8877, 0.7588, 0.7318], ["O", 0.1816, 0.6113, 0.8969]]}, "definitions": "The barrier for holes is the channel's valence edge less the insulator's, and that for electrons is the insulator's conduction edge less the channel's. By our own rule, the glass's valence edge passes over one filled level for every 20 anions, which in oxides usually puts it 0.2 to 0.7 eV under the highest, and with nitrogen can put it further. Its conduction edge passes over up to as many empty levels that are spread over fewer than ten atoms.", "run_times": ["r²SCAN and HSE06 on the channel's crystal (8 atoms): 8 s on 16 vCPUs (Intel Xeon).", "melt, quench and vibrations of the glass with PET-MAD, 6 runs (103 atoms): 2,058 to 2,235 s each on 4 vCPUs (AMD EPYC).", "r²SCAN relaxation of the glass in the DFT code, 6 runs (103 atoms): 117 to 565 s each on 16 vCPUs (AMD EPYC, Intel Xeon).", "levels of the glass in the DFT code, once with HSE06 and twice with dielectric-dependent PBE0, 6 runs (103 atoms): 446 to 1,844 s each on 16 vCPUs (AMD EPYC, Intel Xeon).", "melt and quench of the insulator on the channel with PET-MAD, 10 runs (283 atoms): 1,104 to 4,761 s each on 16 vCPUs (AMD EPYC, Intel Xeon).", "r²SCAN relaxation of the stack in the DFT code, 10 runs (379 atoms): 245 to 524 s each on 16 vCPUs (AMD EPYC, Intel Xeon)."]}